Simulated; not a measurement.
{"material": "Re(0001) on Si₂N₂O(110) (sinoite structure)", "family": "metal films on covalent crystals", "design": {"metal": "Re(0001)", "substrate": "Si2N2O(110)"}, "interface": "Re(0001) on Si₂N₂O(110) (sinoite structure)", "metal_structure": "hcp", "model": "A clean film on a clean face, at 0 K. It is strained to a common cell with at least six of its atoms to a layer, and never to a smaller one or a multiple of that, even where the two lattices match, so it usually meets the face at many different sites. The work of adhesion is the work to part them, or twice the metal's surface energy if that is less. The contact angle follows from it by the Young–Dupré equation.", "method": "r²SCAN+rVV10 with PAW at 450 eV, in the DFT code. The learned potential PET-MAD searched for the face's reconstruction and the film's placing, and DFT relaxed the lowest that it found, with the ceramic's lower half held and the film's outer layers rigid. There is no dipole correction. Each material's crystal and surface energy, and an insulator's band edges, were calculated once beforehand, and aren't among this design's timed runs.", "check_against_measurements": {"summary": "This method failed its check. The work of adhesion was compared with published wetting, mostly read at second hand. Nearly all is of liquid drops, whose works were divided by 0.78, the median ratio of the liquids' measured tensions to the calculated surface energies. On 27 pairs, changes were 0.65 J/m² off, where 0.45 was allowed and predicting none gives 0.61, and the values were 0.7 J/m² too high on average, perhaps because the measured faces were oxidised. Changes of metal on one crystal were 0.44 off, against 0.70, and changes of crystal 0.92, against 0.36. The angle was not scored, and the height and the barrier are unchecked. Only six of the listed crystals were compared, and no film of Sb, Bi or a compound.", "properties": {}}, "work_of_adhesion_J_per_m2": 2.2, "work_to_part_J_per_m2": 2.2, "work_to_part_before_sides_relax_J_per_m2": 3.46, "work_to_part_by_PET_MAD_J_per_m2": 2.0, "given_back_as_sides_relax_J_per_m2": {"film": 0.31, "ceramic": 0.95}, "contact_angle_degrees": 108, "metal_surface_energy_J_per_m2": 3.21, "ceramic_surface_energy_mean_of_both_faces_J_per_m2": 2.17, "first_layer_above_highest_ceramic_atom_angstrom": 1.95, "first_layer_to_nearest_ceramic_atom": {"Re–N": {"least_angstrom": 1.95, "mean_angstrom": 2.87, "film_atoms": 15, "film_atoms_near_the_least": 4, "near_means_within_angstrom": 0.35}, "Re–Si": {"least_angstrom": 2.39, "mean_angstrom": 2.91, "film_atoms": 15, "film_atoms_near_the_least": 8, "near_means_within_angstrom": 0.35}, "Re–O": {"least_angstrom": 2.66, "mean_angstrom": 3.35, "film_atoms": 15, "film_atoms_near_the_least": 3, "near_means_within_angstrom": 0.35}}, "in_the_top_angstrom_of_a_cell_of_the_bare_face": "1 N, 1 Si and 1 O", "area_angstrom2": 101.0, "film_principal_strains": [0.0558, -0.0279], "angle_as_laid_between_film_shortest_in_plane_bond_and_face_shortest_repeat_degrees": 15.1, "k_mesh": [3, 3, 1], "electron_barrier_with_HSE06_edges_eV": 3.96, "ceramic_HSE06_gap_on_its_mesh_eV": 6.68, "barrier_range_over_the_middle_atoms_eV": 0.36, "barrier_definition": "The bulk's HSE06 conduction edge, lined up on the electrostatic potential at the slab's middle atoms, less the slab's r²SCAN+rVV10 Fermi level. The range is the span of those atoms' line-ups. That span is between single sites of a thin, relaxed slab, and isn't the mean's error. In 173 test designs the innermost atoms alone moved the mean by at most about 0.25 eV.", "bulk_HSE06_and_r2SCAN_edges_seconds_on_16_CPUs": 11, "crystals": ["Si₂N₂O is indexed in Cmc21, with a = 8.867 Å, b = 5.481 Å, c = 4.845 Å, as DFT relaxed it. It started from the Crystallography Open Database's entry 2000185, which PET-MAD relaxed first."], "structure_relaxed_by_PET_MAD": {"cell_angstrom": [[9.69, 0.0, 0.0], [0.0, 10.424, 0.0], [0.0, 0.0, 27.451]], "elements": ["N", "N", "N", "N", "Si", "Si", "Si", "Si", "O", "O", "O", "O", "N", "N", "N", "N", "Si", "Si", "Si", "Si", "Si", "Si", "Si", "Si", "N", "N", "N", "N", "O", "O", "O", "O", "Si", "Si", "Si", "Si", "N", "N", "N", "N", "N", "N", "N", "N", "Si", "Si", "Si", "Si", "O", "O", "O", "O", "N", "N", "N", "N", "Si", "Si", "Si", "Si", "Si", "Si", "Si", "Si", "N", "N", "N", "N", "O", "O", "O", "O", "Si", "Si", "Si", "Si", "N", "N", "N", "N", "Re", "Re", "Re", "Re", "Re", "Re", "Re", "Re", "Re", "Re", "Re", "Re", "Re", "Re", "Re", "Re", "Re", "Re", "Re", "Re", "Re", "Re", "Re", "Re", "Re", "Re", "Re", "Re", "Re", "Re", "Re", "Re", "Re", "Re", "Re", "Re", "Re", "Re", "Re", "Re", "Re", "Re", "Re", "Re", "Re", "Re", "Re", "Re", "Re", "Re", "Re", "Re", "Re", "Re", "Re", "Re", "Re", "Re", "Re", "Re"], "positions_angstrom": [[0.734, 3.495, 5.5], [0.734, 8.707, 5.5], [5.579, 3.495, 5.5], [5.579, 8.707, 5.5], [2.236, 3.856, 5.913], [2.236, 9.068, 5.913], [7.081, 3.856, 5.913], [7.081, 9.068, 5.913], [2.818, 0.126, 6.029], [2.818, 5.338, 6.029], [7.663, 0.126, 6.029], [7.663, 5.338, 6.029], [3.185, 2.692, 6.653], [3.185, 7.904, 6.653], [8.03, 2.692, 6.653], [8.03, 7.904, 6.653], [4.88, 2.925, 6.9], [4.88, 8.137, 6.9], [0.035, 2.925, 6.9], [0.035, 8.137, 6.9], [2.43, 1.242, 7.186], [2.43, 6.454, 7.186], [7.275, 1.242, 7.186], [7.275, 6.454, 7.186], [0.75, 1.427, 7.472], [0.75, 6.64, 7.472], [5.595, 1.427, 7.472], [5.595, 6.64, 7.472], [0.222, 4.005, 8.137], [0.222, 9.217, 8.137], [5.067, 4.005, 8.137], [5.067, 9.217, 8.137], [4.843, 0.339, 8.589], [4.843, 5.551, 8.589], [9.688, 0.339, 8.589], [9.688, 5.551, 8.589], [3.167, 0.718, 8.65], [3.167, 5.931, 8.65], [8.012, 0.718, 8.65], [8.012, 5.931, 8.65], [0.754, 0.52, 10.125], [0.767, 5.714, 10.126], [5.573, 0.55, 10.153], [5.592, 5.723, 10.124], [2.432, 0.874, 10.22], [2.441, 6.088, 10.209], [7.261, 0.897, 10.204], [7.263, 6.081, 10.19], [2.75, 2.354, 10.832], [2.752, 7.573, 10.786], [7.559, 2.377, 10.803], [7.457, 7.618, 10.651], [3.2, 4.999, 11.325], [3.154, 10.186, 11.332], [8.026, 4.98, 11.291], [8.003, 10.175, 11.251], [4.82, 10.474, 11.633], [4.879, 5.246, 11.606], [-0.01, 10.33, 11.536], [0.015, 5.152, 11.565], [2.465, 3.553, 11.903], [2.426, 8.715, 11.901], [7.318, 3.538, 11.926], [7.221, 8.746, 11.793], [0.761, 3.692, 12.098], [0.73, 8.885, 12.06], [5.628, 3.796, 12.137], [5.573, 9.033, 12.17], [0.248, 1.007, 12.719], [0.28, 6.267, 12.712], [5.058, 1.216, 12.784], [5.225, 6.438, 12.699], [4.897, 2.788, 13.331], [4.856, 7.942, 13.326], [9.781, 2.554, 13.212], [9.681, 7.812, 13.218], [3.193, 3.176, 13.437], [3.155, 8.323, 13.428], [8.063, 3.017, 13.408], [8.012, 8.204, 13.186], [5.819, 6.266, 15.33], [7.859, 8.456, 15.153], [7.296, 11.184, 15.474], [6.578, 13.955, 15.197], [10.419, 7.808, 15.485], [9.916, 10.629, 15.392], [9.085, 13.454, 15.418], [8.456, 5.699, 15.445], [12.917, 7.086, 15.311], [12.42, 9.709, 15.216], [11.798, 12.714, 15.171], [11.04, 5.057, 15.435], [15.107, 9.119, 15.432], [14.347, 11.702, 15.386], [13.609, 14.661, 15.299], [6.938, 5.136, 17.467], [8.892, 7.278, 17.485], [8.3, 9.998, 17.487], [7.598, 12.846, 17.5], [11.508, 6.545, 17.533], [10.902, 9.405, 17.5], [10.215, 12.167, 17.465], [9.562, 14.942, 17.534], [14.071, 5.862, 17.463], [13.434, 8.642, 17.442], [12.771, 11.445, 17.4], [12.143, 14.176, 17.425], [6.35, 7.896, 17.477], [5.697, 10.74, 17.562], [14.723, 13.512, 17.411], [5.907, 6.354, 19.726], [7.845, 8.439, 19.726], [7.199, 11.218, 19.726], [6.553, 13.998, 19.726], [10.429, 7.744, 19.726], [9.783, 10.524, 19.726], [9.137, 13.303, 19.726], [8.491, 5.659, 19.726], [13.013, 7.049, 19.726], [12.367, 9.829, 19.726], [11.721, 12.608, 19.726], [11.075, 4.964, 19.726], [14.951, 9.134, 19.726], [14.305, 11.913, 19.726], [13.659, 14.693, 19.726], [6.984, 5.196, 21.951], [8.922, 7.28, 21.951], [8.276, 10.06, 21.951], [7.63, 12.84, 21.951], [11.506, 6.586, 21.951], [10.86, 9.365, 21.951], [10.214, 12.145, 21.951], [9.568, 14.925, 21.951], [14.09, 5.891, 21.951], [13.444, 8.67, 21.951], [12.798, 11.45, 21.951], [12.152, 14.23, 21.951], [6.338, 7.976, 21.951], [5.692, 10.755, 21.951], [14.736, 13.535, 21.951]]}, "structure_relaxed_by_DFT": {"cell_angstrom": [[9.69, 0.0, 0.0], [0.0, 10.424, 0.0], [0.0, 0.0, 27.451]], "elements": ["N", "N", "N", "N", "Si", "Si", "Si", "Si", "O", "O", "O", "O", "N", "N", "N", "N", "Si", "Si", "Si", "Si", "Si", "Si", "Si", "Si", "N", "N", "N", "N", "O", "O", "O", "O", "Si", "Si", "Si", "Si", "N", "N", "N", "N", "N", "N", "N", "N", "Si", "Si", "Si", "Si", "O", "O", "O", "O", "N", "N", "N", "N", "Si", "Si", "Si", "Si", "Si", "Si", "Si", "Si", "N", "N", "N", "N", "O", "O", "O", "O", "Si", "Si", "Si", "Si", "N", "N", "N", "N", "Re", "Re", "Re", "Re", "Re", "Re", "Re", "Re", "Re", "Re", "Re", "Re", "Re", "Re", "Re", "Re", "Re", "Re", "Re", "Re", "Re", "Re", "Re", "Re", "Re", "Re", "Re", "Re", "Re", "Re", "Re", "Re", "Re", "Re", "Re", "Re", "Re", "Re", "Re", "Re", "Re", "Re", "Re", "Re", "Re", "Re", "Re", "Re", "Re", "Re", "Re", "Re", "Re", "Re", "Re", "Re", "Re", "Re", "Re", "Re"], "positions_angstrom": [[0.734, 3.495, 5.5], [0.734, 8.707, 5.5], [5.579, 3.495, 5.5], [5.579, 8.707, 5.5], [2.236, 3.856, 5.913], [2.236, 9.068, 5.913], [7.081, 3.856, 5.913], [7.081, 9.068, 5.913], [2.818, 0.126, 6.029], [2.818, 5.338, 6.029], [7.663, 0.126, 6.029], [7.663, 5.338, 6.029], [3.185, 2.692, 6.653], [3.185, 7.904, 6.653], [8.03, 2.692, 6.653], [8.03, 7.904, 6.653], [4.88, 2.925, 6.9], [4.88, 8.137, 6.9], [0.035, 2.925, 6.9], [0.035, 8.137, 6.9], [2.43, 1.242, 7.186], [2.43, 6.454, 7.186], [7.275, 1.242, 7.186], [7.275, 6.454, 7.186], [0.75, 1.427, 7.472], [0.75, 6.64, 7.472], [5.595, 1.427, 7.472], [5.595, 6.64, 7.472], [0.222, 4.005, 8.137], [0.222, 9.217, 8.137], [5.067, 4.005, 8.137], [5.067, 9.217, 8.137], [4.843, 0.339, 8.589], [4.843, 5.551, 8.589], [9.688, 0.339, 8.589], [9.688, 5.551, 8.589], [3.167, 0.718, 8.65], [3.167, 5.931, 8.65], [8.012, 0.718, 8.65], [8.012, 5.931, 8.65], [0.75, 0.54, 10.124], [0.769, 5.723, 10.121], [5.575, 0.557, 10.148], [5.586, 5.729, 10.129], [2.431, 0.893, 10.214], [2.443, 6.101, 10.21], [7.26, 0.913, 10.201], [7.259, 6.09, 10.186], [2.769, 2.378, 10.786], [2.773, 7.593, 10.75], [7.556, 2.397, 10.779], [7.456, 7.636, 10.616], [3.194, 5.015, 11.332], [3.155, 10.209, 11.323], [8.026, 4.996, 11.287], [8.002, 10.19, 11.25], [4.822, 10.488, 11.631], [4.877, 5.26, 11.619], [-0.006, 10.335, 11.534], [0.021, 5.152, 11.56], [2.471, 3.549, 11.885], [2.431, 8.73, 11.87], [7.313, 3.55, 11.916], [7.216, 8.751, 11.764], [0.764, 3.676, 12.067], [0.731, 8.874, 12.01], [5.624, 3.805, 12.144], [5.567, 9.03, 12.151], [0.27, 0.991, 12.737], [0.317, 6.251, 12.716], [5.084, 1.22, 12.778], [5.233, 6.439, 12.726], [4.887, 2.778, 13.327], [4.829, 7.95, 13.317], [9.756, 2.554, 13.19], [9.718, 7.805, 13.192], [3.189, 3.142, 13.412], [3.132, 8.314, 13.391], [8.072, 3.043, 13.378], [8.028, 8.191, 13.148], [5.762, 6.214, 15.323], [7.839, 8.438, 15.073], [7.303, 11.157, 15.482], [6.544, 13.91, 15.254], [10.371, 7.831, 15.515], [9.928, 10.649, 15.388], [9.054, 13.464, 15.426], [8.402, 5.729, 15.489], [12.89, 7.079, 15.322], [12.409, 9.7, 15.236], [11.776, 12.704, 15.175], [11.007, 5.06, 15.464], [15.099, 9.096, 15.435], [14.322, 11.67, 15.428], [13.558, 14.647, 15.346], [6.909, 5.078, 17.464], [8.87, 7.244, 17.491], [8.257, 9.974, 17.498], [7.576, 12.78, 17.498], [11.479, 6.522, 17.536], [10.861, 9.387, 17.493], [10.188, 12.146, 17.443], [9.522, 14.886, 17.532], [14.047, 5.816, 17.462], [13.394, 8.592, 17.434], [12.745, 11.416, 17.424], [12.106, 14.148, 17.435], [6.32, 7.854, 17.456], [5.648, 10.675, 17.557], [14.698, 13.474, 17.413], [5.894, 6.364, 19.728], [7.832, 8.449, 19.728], [7.186, 11.228, 19.728], [6.54, 14.008, 19.728], [10.416, 7.754, 19.728], [9.77, 10.534, 19.728], [9.124, 13.313, 19.728], [8.478, 5.669, 19.728], [13.0, 7.059, 19.728], [12.354, 9.839, 19.728], [11.708, 12.618, 19.728], [11.062, 4.974, 19.728], [14.938, 9.144, 19.728], [14.292, 11.923, 19.728], [13.646, 14.703, 19.728], [6.971, 5.206, 21.953], [8.908, 7.29, 21.953], [8.263, 10.07, 21.953], [7.617, 12.85, 21.953], [11.492, 6.596, 21.953], [10.846, 9.375, 21.953], [10.2, 12.155, 21.953], [9.554, 14.935, 21.953], [14.076, 5.901, 21.953], [13.43, 8.68, 21.953], [12.784, 11.46, 21.953], [12.138, 14.24, 21.953], [6.325, 7.986, 21.953], [5.679, 10.765, 21.953], [14.722, 13.545, 21.953]]}, "run_times": ["search of a film's placings with PET-MAD (140 atoms): 121 s on 16 vCPUs (AMD EPYC).", "r²SCAN+rVV10 relaxation of a slab, 5 runs (60 to 140 atoms): 85 to 1,008 s each on 16 vCPUs (Intel Xeon).", "r²SCAN+rVV10 levels of a slab (140 atoms): 141 s on 16 vCPUs (Intel Xeon)."]}